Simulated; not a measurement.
{"formula": "CrMnFeGa", "space_group": "I-4m2", "property": "magnetocrystalline anisotropy and orbital moments", "method": {"name": "r²SCAN with spin–orbit coupling, in the projected form, by second variation, summed by tetrahedra", "program": "dft", "known_error": "On 20 ferromagnetic metals in our tests, given their measured structures and orders, it had the measured easy direction for 16 and the anisotropy constant within a factor of two for 10, but another order can reverse its sign. r²SCAN has no unique form for spins that can tilt. On 60 random magnets with small cells, in the DFT code but with smearing, older PAW data and coarser k-meshes, the spin–orbit part in its multicollinear form, which we trust less, differed from the projected form's by a median of 21%, and had the other sign for 6. In the projected form, second variation came within 10% of self-consistent runs for 56 of the 58 of those that had both."}, "notes": ["These values belong to the calculated collinear order, which may well not be the real one, and another order would have others.", "In the calculated order, spins are opposed in all of the Cr–Fe pairs at 2.65 Å and in all of the Cr–Mn pairs at 2.65 Å. The real crystal's pattern can be another.", "The anisotropy field is 2K/M, the magnetic hardness is √(K/μ₀M²), and the bound on the energy product is for a coercivity as large as that field.", "The remaining notes are on the crystal's structure and ground state.", "r²SCAN puts the magnetic metals Cr, Fe and Co too low in energy beside many of their compounds, so one that has been made can seem unstable, most of all where that element is among its competing phases.", "r²SCAN can give a metal moments that are too large, or that the real one lacks, and can choose the wrong order."], "structure": {"cell": {"a": 3.771, "c": 7.476}, "sites": [["Cr", "2a", 0, 0, 0], ["Mn", "2c", 0, 0.5, 0.25], ["Fe", "2d", 0, 0.5, 0.75], ["Ga", "2b", 0, 0, 0.5]], "relaxed_in": "r²SCAN", "starting_structure": "a calculated one from the Open Quantum Materials Database"}, "values": {"anisotropy_constant_MJ_per_m3": 1.52, "anisotropy_energy_meV_per_magnetic_atom": 0.17, "easy_axis": "c", "direction_is_clear_of_the_k_point_error": true, "anisotropy_field_T": 7.9, "magnetic_hardness_parameter": 2.86, "bound_on_the_energy_product_kJ_per_m3": 46, "spin_magnetisation_T": 0.48, "orbital_moments_μB": {"spins along c": {"Cr": -0.013, "Mn": 0.016, "Fe": 0.051, "Ga": 0.003}, "spins along a": {"Cr": -0.017, "Mn": 0.013, "Fe": 0.051, "Ga": -0.002}}}, "ground_state": {"method": "r²SCAN", "program": "dft", "energy_above_hull_meV_per_atom": 87, "magnetic_order": "ferrimagnetic"}, "notes_on_the_results": {"notes": ["Spin–orbit coupling is added to the collinear state by second variation. In r²SCAN the spin moments within atomic spheres are Cr −3.17, Mn 3.32, Fe 2.43, Ga −0.07 μB. The magnetic atoms are taken to be those of Cr, Mn and Fe.", "The easy axis is c. Spins at right angles to it, along a, cost 0.168 meV per magnetic atom more, so K = 1.52 MJ/m³, to within about 0.09 from the k-points and how they are summed.", "In meV per magnetic atom, the energy along a less that along c is made of +0.238 from spin–orbit coupling in second variation with smearing, +0.006 from removing the smearing and −0.076 from the dipolar fields between the atoms (without a sample's shape). Half the change in each element's spin–orbit energy is Cr +0.000, Mn +0.035, Fe +0.184, Ga +0.014. That splits what two elements cause together equally between them, and would add up to the first part if second order were exact.", "Orbital moments are means over a site's atoms, projected on orthogonalised (Löwdin) atomic orbitals, in second variation, and positive where parallel to the atom's spin.", "The dipolar part is summed over the spin density of the run without spin–orbit coupling. It leaves out each atom's field on itself, taking an atom to be all the points that lie nearest to it. With touching spheres as the atoms, it would be −0.074 meV per magnetic atom, in place of −0.076.", "In its projected form, r²SCAN sees the spin density only along the direction that is being tested, so a tilt of the spins away from that direction has no exchange field.", "The finest k-mesh has 3,456 points. The directions' energies are summed on it by tetrahedra, which have no smearing but converge more slowly with the k-mesh. The density, the spin and orbital moments and the elements' shares have a Gaussian smearing of 0.1 eV. The PAW data and the cutoff, of 561 eV, are the defaults of the DFT code.", "The anisotropy is for 0 K, and includes the dipolar energy. We haven't tested the orbital moments against measurements. The anisotropy belongs to the distorted crystal, and can be quite different in space group F-43m, with which the relaxation began.", "The remaining notes are on the crystal's structure and ground state.", "The crystal's relaxation began in space group F-43m with 4 atoms in the primitive cell, and didn't keep that symmetry."]}, "run_times": {"this_property": ["r²SCAN single point (8 atoms, 432 k-points, spin-polarised): 34 s on 4 vCPUs (Intel Xeon).", "NumPy and SciPy, dipolar sum over the spin density: 3 s on 4 vCPUs (Intel Xeon).", "r²SCAN single point with force-theorem magnetic anisotropy, continued from the converged state (8 atoms, 432 k-points, 3,456-point k-mesh for the non-self-consistent bands, spin-polarised): 7.6 min on 4 vCPUs (Intel Xeon).", "Together these used 33 vCPU-minutes."]}}